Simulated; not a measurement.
{"formula": "LiMnSb", "space_group": "P4/nmm", "property": "Mössbauer parameters", "of": {"nucleus": "121Sb"}, "method": {"name": "r²SCAN", "program": "dft", "known_error": "In our tests its isomer shifts missed 16 measured ones by 0.5 mm/s on average, and its quadrupole couplings missed 83 measured ones of various elements, three of them Sb's, by 10% in the median."}, "notes": ["The parameters are for atoms at rest. Velocities are for the γ ray of 37.13 keV. The coupling is eQVzz, for the ground level's tabulated quadrupole moment Q of −543 mb (Stone, IAEA, INDC(NDS)-0833, 2021).", "The hyperfine field rests on the calculated magnetic order, leaves out its orbital and dipolar parts, and isn't given as a value. At Sb in Pd₂MnSb it was 15% too large (Phys. Rev. C 13, OSTI 7362589).", "The isomer shift is against InSb, from the density at the nucleus by a straight line that is fitted to the measured shifts of 16 sites. In our tests that line put InSb itself at +0.47 mm/s, and not at zero. How well it ranks similar crystals hasn't been tested.", "Spin–orbit coupling is left out, which can move the gradients at and beside Sb. In our tests it moved some heavy elements' by next to nothing, and Bi's in Bi₂Se₃ by over half.", "The gradients are those of the magnetic state, whose order, uneven filling of the orbitals or slight distortion can give a site a gradient or an asymmetry that the structure's symmetry forbids.", "The remaining notes are on the crystal's structure and ground state.", "r²SCAN can choose the wrong magnetic order, or give one to a crystal that really has none."], "caution": "The crystal's structure or ground state is in some doubt; see the notes after the results.", "values": {"sites": {"Sb": {"isomer_shift_mm_per_s": 1.81, "quadrupole_coupling_mm_per_s": 0.87, "Vzz_1e21_V_per_m2": -1.99, "asymmetry": 0, "Vzz_axis": "along c", "contact_hyperfine_field_T": null}}}, "structure": {"origin_choice": 2, "cell": {"a": 4.522, "c": 6.615}, "sites": [["Li", "2a", 0.75, 0.25, 0], ["Mn", "2b", 0.75, 0.25, 0.5], ["Sb", "2c", 0.25, 0.25, 0.2597]], "relaxed_in": "r²SCAN", "starting_structure": "a calculated one from the Materials Project"}, "ground_state": {"method": "r²SCAN", "program": "dft", "energy_above_hull_meV_per_atom": 20, "magnetic_order": "antiferromagnetic"}, "notes_on_the_results": {"notes": ["At Sb the calculation gives a contact hyperfine field of zero.", "By Löwdin's projections, Sb's valence shell holds 1.68 s and 4.65 p electrons, of which the p orbital along the axis of Vzz holds 1.57 electrons, and the two across it 1.54 each on average. These counts move charge from anions to cations, so they compare only between sites with like neighbours, and to about 0.03 electron. In our tests an imbalance of under 0.2 electron followed the gradient poorly. In a few test crystals an s electron was worth about −19 mm/s of shift, and a p electron +1.", "The remaining notes are on the crystal's structure and ground state.", "The crystal lies 20 meV per atom above another structure of this formula, one from our own calculations in space group P4/nmm too but with its atoms arranged differently.", "Without a U, the gap in r²SCAN of a compound with moments on an open d shell can be several times too narrow."]}, "run_times": {"this_property": ["r²SCAN single point with electric field gradients (12 atoms, 128 k-points, spin-polarised): 19 s on 4 vCPUs (AMD EPYC).", "r²SCAN single point (12 atoms, 128 k-points, spin-polarised): 25 s on 4 vCPUs (AMD EPYC).", "Together these used 2.9 vCPU-minutes."]}}